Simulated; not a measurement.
{"formula": "Mg8IrAu2", "space_group": "C2/m", "property": "optical response and colour of a metal", "method": {"name": "r²SCAN", "program": "dft", "known_error": "In our tests on 21 metals, its reflectance near 633 nm missed the measured one by 4 percentage points in the median, but by 19 to 28 in copper, TiN and AuAl₂, and in an earlier test by 38 in VN."}, "notes": ["The spectrum is that of independent particles, without local fields or spin–orbit coupling. The free electrons' damping isn't calculated, but taken as 0.1 eV. The transitions between bands are smeared by 0.1 eV, and their lifetimes, which would smooth peaks and dips, are left out.", "A reflectance is a flat surface's at normal incidence, and the colour is that of its mirror reflection in daylight. They and ε are means over polarisations. The film is free-standing and has that mean ε, and the sunlight is AM1.5G. The sphere is far smaller than the wavelength, and a value for a range is a mean over photon energy. The dip is the lowest clear local minimum from 390 to 750 nm, and its place is only rough.", "The lowest plasmon is taken as the first energy at which ε₁ rises through zero with an ε₂ under 2, or under 5 if that zero is sharp. The strongest peak of energy loss can lie far higher. Over 8 eV ε₁ often grazes zero, so the plasmon can be many eV wide, and another zero could have counted. Its energy hasn't been tested against measurement."], "structure": {"cell": {"a": 15.081, "b": 4.553, "c": 6.569, "beta": 112.65}, "sites": [["Mg", "4i", 0.1056, 0, 0.4304], ["Mg", "4i", 0.1622, 0, 0.9285], ["Mg", "4i", 0.3188, 0, 0.7502], ["Mg", "4i", 0.4778, 0, 0.2127], ["Ir", "2a", 0, 0, 0], ["Au", "4i", 0.3175, 0, 0.3243]], "relaxed_in": "r²SCAN", "starting_structure": "a calculated one from the Alexandria database"}, "values": {"unscreened_plasma_energy_of_free_electrons_eV": 5.48, "least_unscreened_plasma_energy_over_polarisations_eV": 4.58, "polarisation_of_plasmon_and_onset": "in the direction in which the crystal conducts best", "lowest_plasmon_eV": 11.22, "interband_onset_eV": null, "reflectance_percent": {"450 nm": 67, "550 nm": 59, "633 nm": 64, "650 nm": 66}, "permittivity_at_633_nm": {"ε1": -8.9, "ε2": 13}, "dip_in_reflectance": {"wavelength_nm": 570, "reflectance_percent": 59}, "interband_ε2": {"0.5 eV": 78, "0.75 eV": 54, "1 eV": 40, "1.25 eV": 28, "1.5 eV": 18, "2 eV": 13, "3 eV": 8.6, "5 eV": 3.6}, "plasmonic_quality_−ε1/ε2_at_633_nm": 0.69, "colour_CIELAB": {"L*": 82, "a*": 2, "b*": -5, "C*": 5}, "sunlight_absorbed_by_an_opaque_piece_percent": 27, "daylight_through_a_10_nm_film_percent": 27, "width_of_hyperbolic_range_eV": 0.0, "absorption_of_a_small_sphere_in_water_um2_per_um3": {"400 to 700 nm": 17, "700 to 1350 nm": 3.5}, "mean_interband_ε2_from_800_to_2500_nm": 41}, "ground_state": {"method": "r²SCAN", "program": "dft", "energy_above_hull_meV_per_atom": 28, "magnetic_order": "none"}, "notes_on_the_results": {"notes": ["The free electrons' plasma energy is 5.48 eV (6.0 at 12° from c, 5.7 along b and 4.6 at 10° from a). The plasmon is given for light polarised in the direction in which the crystal conducts best. With the transitions between bands, the lowest plasmon lies at 11.22 eV, where that polarisation's ε₁ rises through zero and ε₂, with the free electrons' part, is 1.1.", "Up to 8 eV, the mean ε₂ of the transitions between bands has a local peak of 17 at 2.4 eV. For light polarised in the direction in which the crystal conducts best, the ε₂ of the transitions between bands is already over 1 at 0.3 eV, the lowest energy that is looked at, so no onset is given. A clear window, in which it stays under 1 just above the plasmon, is looked for only where the plasmon lies under 5 eV.", "At 633 nm, depending on the polarisation, the reflectance runs from 59 to 66%, a contrast of 7 points.", "The absorption of a small sphere of it in water has no strong, clear peak between 0.5 and 5 eV, but rises to 137 μm² per μm³ by 5 eV. The sphere's plasmon needs ε₁ near −3.5 and a small ε₂."]}, "run_times": {"this_property": ["r²SCAN single point with independent-particle optics (11 atoms, 320 k-points, 80-point k-mesh for the optics, 136 bands, k·p interpolation between the k-points): 27 s on 16 vCPUs (AMD EPYC)."]}}